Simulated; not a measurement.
{"formula": "ScAl3", "space_group": "Pm-3m", "property": "dilute substitutional solute", "of": {"solute": "Ru"}, "method": {"name": "r²SCAN supercell, relaxed in a fixed cell and corrected for its strain", "program": "dft", "known_error": "In pure non-magnetic metals, plain r²SCAN missed 22 measured heats of solution by 0.13 eV on average and up to 0.5, 32 changes of volume by 0.6 Å³ and up to 3.8, with transition metals' the worst, and 18 bindings with a vacancy by 0.07 eV and up to 0.2, and all three heats at saturation were 0.3 to 0.7 eV too high; no compound was checked."}, "notes": ["One atom of Ru took the place of one of Al or Sc in a supercell of 48 atoms that repeats every 10.0 Å, and the atoms were relaxed in the fixed cell. Each of two unlike sites was calculated.", "No site between the atoms was calculated. Each relaxation kept its starting symmetry, so a lower form with less would have been missed. Zero-point motion and the entropy of vibrations are left out."], "caution": "The crystal's structure or ground state is in some doubt; see the notes after the results.", "structure": {"cell": {"a": 4.086}, "sites": [["Sc", "1a", 0, 0, 0], ["Al", "3c", 0, 0.5, 0.5]], "relaxed_in": "r²SCAN", "starting_structure": "a calculated one from the Materials Project"}, "values": {"replaces": "Al", "heat_of_solution_from_its_element_eV": -0.86, "chemical_potential_of_the_replaced_atom_for_that_heat_from_its_element_eV": -0.33, "heat_of_solution_at_saturation_eV": 0.78, "change_of_volume_Å3_per_solute_atom": -2.7, "strongest_binding_with_a_neighbouring_vacancy_that_is_not_rare_at_that_chemical_potential_eV": -0.54, "that_vacancy_is_of": "Al"}, "ground_state": {"method": "r²SCAN", "program": "dft", "energy_above_hull_meV_per_atom": 0, "magnetic_order": "none"}, "notes_on_the_results": {"notes": ["Its heat of solution on Al is −0.86 eV, counted from hcp Ru (space group P6_3/mmc), so dissolving it gives off heat. That is for the growth of the host that favours the solute most, with a chemical potential, counted from the element at 0 K, of −0.33 eV for Al, in equilibrium with solid ScAl₂ from the Materials Project. It would be −0.33 eV on Sc, in the growth that favours each. So those differences aren't site preferences. In a growth in which the host is poorest in Al, the Ru prefers the site of Al to that of Sc by 1.53 eV. In a growth in which the host is poorest in Sc, the Ru prefers the site of Al to that of Sc by 0.20 eV. At saturation the heat on Al is 0.78 eV, with chemical potentials, counted from the elements at 0 K, of −1.64 eV for Ru and −0.33 eV for Al, in equilibrium with solid ScAl₂ from the Materials Project and solid RuAl₂ from the Materials Project. The higher that is, the less dissolves.", "Relaxing moves the nearest atoms: 4 Sc by 0.05 Å outwards on average; 8 Al by 0.13 Å inwards on average. By the cell's stress and the host's bulk modulus, each atom of Ru would shrink the crystal by 2.7 Å³, or 16% of a mean atom's volume. The Ru has next to no moment.", "Its binding energy with a vacancy of Al at 2.89 Å is −0.54 eV, so they repel. There the Ru, which is on Al, moves 0.10 Å away from the empty site. With other neighbours it is −0.07 eV for Sc at 2.89 Å. Each is counted from the solute and the vacancy in cells of their own, with every cell corrected for its strain. A lone vacancy takes 1.19 eV on Al and 1.53 eV on Sc, in the growth for which the heat of solution is given. A kind that takes over 0.3 eV more than the cheapest is rare, and its binding doesn't count.", "The remaining notes are on the crystal's structure and ground state.", "Learned potentials relaxed some other structures of this formula and put them higher, and DFT didn't calculate them, so one may still be lower."]}, "run_times": {"this_property": ["Choice of a supercell: 2 s on 16 vCPUs (Intel Xeon).", "r²SCAN single point, 3 runs (4 atoms, 2,304 k-points): 13 to 18 s each on 4 vCPUs (AMD EPYC), summing to 48 s.", "r²SCAN single point, 14 runs: from 25 s (47 atoms, 3×3×3 k-mesh, spin-polarised) to 2.5 min (47 atoms, 192 k-points) on 16 vCPUs, summing to 15 min.", "r²SCAN relaxation in a fixed cell, 12 runs (3×3×3 k-mesh): from 14 s (48 atoms, 3 steps) to 57 s (47 atoms, 5 steps) on 16 vCPUs (AMD EPYC), summing to 5.0 min.", "Together these used 5.4 vCPU-hours.", "Its runs, timed or not, include those on the perfect crystal, but not any shared ones behind its elements' energies and its competing phases."]}}